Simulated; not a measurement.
{"formula": "UReC2", "space_group": "Pnma", "property": "surface energy and work function", "of": {"face": "(1 1 1)", "termination": "C (out of UC), with U at 0.96 Å, Re at 1.07 Å, C at 1.31 Å, Re at 1.63 Å, U (out of UC) at 1.72 Å and 4 C at 2.23 Å beneath it as cut"}, "method": {"name": "r²SCAN on a slab", "program": "dft", "known_error": "In our r²SCAN tests on four faces of Fe and Ni, work functions were 0.25 to 1.0 eV too low, and Fe's mean surface energy matched measurement; other magnets' are untested."}, "notes": ["The slab was started in the crystal's magnetic order, and no other was tried at the face.", "Its f electrons can settle in other orbitals than the crystal's, which isn't checked directly. In our tests that moved a metal's surface energy by about 0.1 J/m², and made an oxide's far too high.", "The surface stress is rough: in our test on one face of a metal, it went from 0.8 to 1.9 N/m with the mesh and the thickness.", "The moments are sizes, for each element's outermost atoms, however deep those lie. Each is within a sphere whose radius is about 0.4 of its atom's shortest bond, so a change in that bond at the face changes the value by that alone.", "The cut isn't flat, but goes round some atoms.", "The cut breaks 21.8 U–Re (3.22 to 3.32 Å), 16.4 U–C (2.39 to 2.49 Å), 10.9 U–U (3.19 to 3.69 Å), 8.2 Re–C (2.13 to 2.15 Å) and 8.2 Re–Re (2.92 to 3.19 Å) bonds per nm², for the two new faces together.", "The slab is bare and stoichiometric. A learned potential (PET-OMat) chose its cut and starting positions, from which r²SCAN relaxed it. A reconstruction may have been missed, and no other thickness was tried.", "The values leave out spin–orbit coupling.", "The remaining notes are on the crystal's structure and ground state.", "A partly filled 5f shell has several states in r²SCAN, and a calculation can end in one that is up to 0.1 eV per atom above the lowest, with another gap and another ranking of the magnetic orders. In our tests, r²SCAN's volumes for metals with moments on uranium ran from 4% too small to 7% too large. In our tests against measurement, r²SCAN bound uranium's carbides too weakly, by 0.05 to 0.3 eV per atom, and most where they have least carbon.", "DFT can miss strong correlation in the 5f bands of uranium, so the real states at the Fermi level may be quite different.", "r²SCAN can give a metal moments that are too large, or that the real one lacks, and can choose the wrong order."], "caution": "The crystal's structure or ground state is in some doubt; see the notes after the results.", "values": {"surface_energy_J_per_m2": 2.03, "work_function_eV": 3.59, "tensile_surface_stress_averaged_over_directions_N_per_m": 2.2, "outer_atoms_move_out_from_slab_middle_A": {"C": -0.17}, "moment_within_spheres_of_topmost_atoms_μB": {"U": 1.25}, "their_moment_within_spheres_in_the_crystal_μB": {"U": 0.94}}, "structure": {"cell": {"a": 5.629, "b": 3.189, "c": 10.992}, "sites": [["U", "4c", 0.0812, 0.25, 0.1411], ["Re", "4c", 0.4244, 0.25, 0.8957], ["C", "4c", 0.164, 0.25, 0.7571], ["C", "4c", 0.2411, 0.25, 0.4922]], "relaxed_in": "r²SCAN", "starting_structure": "a calculated one from the Materials Project", "slab": {"atoms": 64, "thickness_A": 10.8, "surface_cell": {"a": 6.47, "b": 11.45, "gamma": 82.1}}}, "ground_state": {"method": "r²SCAN", "program": "dft", "energy_above_hull_meV_per_atom": 0, "magnetic_order": "ferromagnetic"}, "notes_on_the_results": {"notes": ["The remaining notes are on the crystal's structure and ground state.", "The ground state's moments on uranium are the spins alone, without the orbital moments that spin–orbit coupling brings. The real moments on uranium, and their order, may be quite different, and in many such metals they vanish."]}, "run_times": {"this_property": ["The learned potential PET-OMat, first guess at the structure, which DFT may not use (16 atoms): 12 s on 4 vCPUs (AMD EPYC).", "The learned potential PET-OMat, screening and relaxations of candidate slabs, 3 runs (at most 96 atoms): from 30 s (1 face) to 2.8 min (13 faces) on 16 vCPUs (AMD EPYC), summing to 4.2 min.", "r²SCAN relaxation in a fixed cell, 3 runs (spin-polarised, cell with vacuum): from 56 s (16 atoms, 84 k-points, 7 steps) to 8.1 min (64 atoms, 24 k-points, 9 steps) on 16 vCPUs (AMD EPYC), summing to 11 min.", "r²SCAN single point, 6 runs (spin-polarised): from 43 s (16 atoms, 170 k-points, cell with vacuum) to 5.0 min (64 atoms, 45 k-points, cell with vacuum) on 16 vCPUs (AMD EPYC), summing to 11 min.", "Together these used 7.1 vCPU-hours.", "These runs were for 3 cuts of its faces together."]}}